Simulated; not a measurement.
{"formula": "CeIrSi3", "space_group": "I4mm", "property": "magnetic ground state among collinear orders", "method": {"name": "r²SCAN", "program": "dft", "known_error": "On compounds of Ce, Yb and the actinides in our tests, it told rightly whether a magnet has a net moment or is an antiferromagnet in 29 of 41, and gave moments to 30 of 43 that have no magnetic order."}, "notes": ["The moments are spins alone, and a site's is that within a sphere whose radius is about 0.4 of its atom's shortest bond.", "The values with spin–orbit coupling rest on a further run, with no atom moved and the spins started along c. All the others leave it out. A small change in Ce's spin doesn't show that the coupling matters little.", "r²SCAN leaves the 4f electron of trivalent Ce at the Fermi level, which can make an insulator a metal. A partly filled 4f shell has several states in r²SCAN, and a calculation can end in one that is up to 0.1 eV per atom above the lowest.", "r²SCAN can give a metal moments that are too large, or that the real one lacks, and can choose the wrong order.", "The moment on Ce is the spin alone, without the orbital moment, which opposes the spin and is usually larger."], "caution": "Some of these results are doubtful; see the notes after them.", "structure": {"cell": {"a": 4.238, "c": 9.822}, "sites": [["Ce", "2a", 0, 0, 0], ["Ir", "2a", 0, 0, 0.3423], ["Si", "2a", 0, 0, 0.5828], ["Si", "4b", 0, 0.5, 0.2335]], "relaxed_in": "r²SCAN", "starting_structure": "a calculated one from the Materials Project"}, "values": {"magnetic_order": "antiferromagnetic", "kind_of_order_is_decided_in_this_method": true, "net_moment_μB_per_formula_unit": 0.0, "site_moments_μB": {"Ce": [0.82, -0.82]}, "with_spin_orbit": {"sizes_of_spin_moments_μB": {"Ce": 0.79}}, "without_it_on_the_same_k_points": {"sizes_of_spin_moments_μB": {"Ce": 0.83}}, "list_of_orders": [{"order": "the ground state's order (spins opposed in half of the Ce–Ce pairs at 4.24 Å and half at 5.76 Å)", "energy_meV_per_magnetic_atom": -9.1}, {"order": "parallel spins", "energy_meV_per_magnetic_atom": 0}, {"order": "spins opposed in all of the Ce–Ce pairs at 4.24 Å and half at 5.76 Å", "energy_meV_per_magnetic_atom": 8.5}, {"order": "spins opposed in none of the Ce–Ce pairs at 4.24 Å and all at 5.76 Å", "energy_meV_per_magnetic_atom": 12.4}]}, "measured": ["The measured magnetic order is antiferromagnetic, at low temperature (quoted by Sugitani et al., Journal of the Physical Society of Japan, 2006).", "A real order can be non-collinear, or repeat over a longer distance than any of the few arrangements that are calculated."], "ground_state": {"method": "r²SCAN", "program": "dft", "energy_above_hull_meV_per_atom": 0}, "notes_on_the_results": {"notes": ["By their coarse meshes of k-points, the list's energies can be several meV off.", "Spins are opposed in half of the Ce–Ce pairs at 4.24 Å and in half at 5.75 Å. The spins form alternating (101) layers, 3.9 Å apart.", "This is the lowest state found from five collinear starts. The list's distances and energies, per Ce, are from rougher runs with fewer k-points, on the structure relaxed from parallel spins. With the two compared states relaxed and with the full k-points, this state lies 8.2 meV per Ce below parallel spins. The list leaves out the state without moments, which lies at +137."]}}